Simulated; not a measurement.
{"formula": "Sb2TeSe2", "space_group": "R3m", "property": "lattice thermal conductivity", "of": {"temperature_K": 600}, "method": {"name": "the phonons' Boltzmann equation with three-phonon, four-phonon and isotope scattering, and wave-like tunnelling between branches, on forces from r²SCAN+rVV10", "program": "The DFT code, phono3py 4.13 and FourPhonon 1.3, with our own scripts for the force constants", "known_error": "In our tests near 300 K, some in PBEsol, crystals that were too anharmonic for this method or had imaginary modes came out at 0.3 to 4 times the measured value."}, "notes": ["The crystal is taken as perfectly ordered, and any mixing of its elements on one kind of site, as in a solid solution, would usually lower the conductivity, and greatly if their masses differ widely.", "Wavevectors q are in the reciprocal axes of the conventional cell.", "The values leave out spin–orbit coupling.", "The remaining notes are on the crystal's structure and ground state.", "The ground state's two gaps alone don't show whether spin–orbit coupling has inverted the bands.", "Without spin–orbit coupling, a narrow gap in r²SCAN+rVV10 of a compound of Sb, Te, Hg or Tl can be too wide as well as too narrow.", "With spin–orbit coupling a gap in r²SCAN+rVV10 is usually too narrow, unless the bands are inverted, so it needn't be nearer the real one than the gap without."], "caution": "Some of these results are doubtful; see the notes after them.", "structure": {"cell": {"a": 4.116, "c": 29.681}, "sites": [["Sb", "3a", 0, 0, 0], ["Sb", "3a", 0, 0, 0.2097], ["Te", "3a", 0, 0, 0.3928], ["Se", "3a", 0, 0, 0.6041], ["Se", "3a", 0, 0, 0.8258]], "relaxed_in": "r²SCAN+rVV10", "starting_structure": "a calculated one from the Materials Project"}, "values": {"conductivity_W_per_m_K": null}, "ground_state": {"method": "r²SCAN+rVV10", "program": "dft", "energy_above_hull_meV_per_atom": 9, "magnetic_order": "none"}, "notes_on_the_results": {"notes": ["The conductivity isn't settled, since at 600 K the calculated widths of its phonons are on average 19.5% of their frequencies, counting none as over 100%, and we trust this perturbation theory only up to 8%. The fitted force constants give no imaginary phonon.", "Much of the heat would pass by tunnelling between modes, which this method overestimates in a crystal of weakly bound layers, chains or molecules. The solution itself came to 0.65 W/(m K), as a mean over directions. That and the figures below may be far off, and count as no values. In our tests, crystals that were too anharmonic mostly came out at 0.4 to 0.9 times their measured conductivities, but CuI at 4 times. The force constants were fitted to the forces in 166 randomly displaced supercells, with Born charges found by perturbation theory with r²SCAN.", "By direction, the solution came to 0.79 W/(m K) in the plane of a and b, and 0.37 along c. The lowest isn't settled, since much of it is tunnelling between modes, which this method overestimates across weakly bound layers or chains.", "The heat capacity is 1.42 MJ/(m³ K). In displacements as large as classical thermal motion's, the cubic forces are 27% of the harmonic ones. The strongest bonds set that figure, which says little of a loosely held atom. Over all the modes, most of which carry little heat, the phonons' widths are on average 19.5% of their frequencies. Four-phonon collisions make 17% of the scattering of those that carry the heat.", "Half of the heat is carried by phonons below 29 cm⁻¹, and nine tenths below 99, in a spectrum that reaches 195. Half is carried by free paths of over 8.2 nm, in modes that hold 0.86% of the heat capacity. Half is carried by phonons that are faster than 1.6 km/s, and half by those that live longer than 4.2 ps. These medians follow whichever modes still carry the heat, so more scattering can raise them.", "By frequency, in steps of 20 cm⁻¹ from zero, the shares of the heat are 31, 38, 12, 6, 4, 3 and 2%, with 4% above 140. By branch, counted from the lowest at each wavevector, the first 6 carry 25, 24, 29, 3, 3 and 3%, and the other 9 together 13%.", "These are the 8 modes with the largest shares of the heat on this mesh of 2,601 wavevectors, each with its number of equivalent wavevectors, its frequency, speed and lifetime, and their joint share: branch 3 at q = (0, 0, 1/3), ×2, 10 cm⁻¹, 2.5 km/s, 81 ps, 4.3%; branch 3 at q = (1/17, 0, 0), ×6, 20 cm⁻¹, 3.5 km/s, 7.2 ps, 3.4%; branch 1 at q = (1/17, 0, 0), ×6, 10 cm⁻¹, 1.9 km/s, 22 ps, 3.0%; branch 3 at q = (1/17, 0, 1/3), ×6, 20 cm⁻¹, 3.1 km/s, 8.8 ps, 2.5%; branch 2 at q = (1/17, 0, 0), ×6, 12 cm⁻¹, 2.1 km/s, 12 ps, 2.1%; branch 3 at q = (0, 1/17, 1/3), ×6, 23 cm⁻¹, 3.2 km/s, 6.4 ps, 2.1%; branch 1 at q = (0, 1/17, 1/3), ×6, 11 cm⁻¹, 1.5 km/s, 30 ps, 2.0%; branch 1 at q = (0, 0, 1/3), ×2, 7 cm⁻¹, 1.7 km/s, 80 ps, 1.9%. The modes nearest Γ also stand for the longer waves that the mesh misses, so their shares, and those of the lowest frequencies, depend on the mesh. The four-phonon rates are sampled at random, so the lifetime and share of a mode that is scattered mostly that way can be far off.", "It would be 13% higher without four-phonon scattering, the same with one isotope of each element, and the same by relaxation times, which treat every collision as resisting the flow. Tunnelling between modes gives 47% of it, or 0.30 W/(m K), which is left out of the shares of the heat above. Tunnelling isn't calculated again for any figure in grains, with one isotope or without four-phonon scattering. Our own correction for the longest sound waves, which phono3py's mesh samples poorly, gives 6% of the conductivity. In grains of 100 nm, whose walls scatter every phonon, it is 0.60 W/(m K), or 92% as much.", "At 600 K its phonons are strongly damped. Heat then also shifts their frequencies, which is left out, and can change the value by a third or more.", "A separate calculation of its harmonic spectrum, by frozen waves, found no imaginary mode at its own wavevectors.", "The remaining notes are on the crystal's structure and ground state.", "Learned potentials relaxed some other structures of this formula and put them higher, and DFT didn't calculate them, so one may still be lower."]}, "run_times": {"this_property": ["Drawing of randomly displaced supercells: 1 s on 4 vCPUs (AMD EPYC).", "r²SCAN+rVV10 single point, 88 runs: from 12 s (25 atoms, 12 k-points) to 74 s (30 atoms, 8 k-points) on 16 vCPUs, summing to 37 min.", "r²SCAN+rVV10 single point, 82 runs: from 31 s (20 atoms, 12 k-points) to 2.3 min (25 atoms, 8 k-points) on 4 vCPUs, summing to 95 min.", "r²SCAN DFPT permittivity and Born charges with their ground state (5 atoms, 338 k-points, 2,704-point k-mesh for the field's response in a reduced basis): 11 min on 16 vCPUs (AMD EPYC).", "phono3py and FourPhonon, phonon Boltzmann transport with three-phonon scattering and randomly sampled four-phonon processes, after a fit of force constants to given forces (5 atoms, 2,601 three-phonon q-points): 3.4 min on 16 vCPUs (Intel Xeon).", "Together these used 20 vCPU-hours."]}}